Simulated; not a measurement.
{"formula": "Sc2IrGe2", "space_group": "P4/mbm", "property": "Mössbauer parameters", "of": {"nucleus": "193Ir"}, "method": {"name": "r²SCAN", "program": "dft", "known_error": "These runs use's own PAW data, which differ from the ground state's."}, "notes": ["Spin–orbit coupling is left out, which can move the gradients at and beside Ir. In our tests it moved some heavy elements' by next to nothing, and Bi's in Bi₂Se₃ by over half."], "structure": {"cell": {"a": 6.457, "c": 4.152}, "sites": [["Sc", "4g", 0.1722, 0.6722, 0], ["Ir", "2b", 0, 0, 0.5], ["Ge", "4h", 0.3633, 0.8633, 0.5]], "relaxed_in": "r²SCAN", "starting_structure": "a calculated one from the Alexandria database"}, "values": {"sites": {"Ir": {"isomer_shift_mm_per_s": -0.35, "quadrupole_splitting_mm_per_s": -0.17, "Vzz_1e21_V_per_m2": -1.1, "asymmetry": 0, "Vzz_axis": "along c"}}}, "ground_state": {"method": "r²SCAN", "program": "dft", "energy_above_hull_meV_per_atom": 9, "magnetic_order": "none"}, "notes_on_the_results": {"notes": ["The parameters are for atoms at rest. Velocities are for the γ ray of 73 keV. The splitting has the sign of eQVzz, for the ground level's tabulated quadrupole moment Q of +751 mb (Stone, IAEA, INDC(NDS)-0833, 2021).", "By Löwdin's projections in the DFT code, Ir's d orbitals hold 8.10 electrons, and dxy + dx²−y² − (dxz + dyz)/2 − dz² is −0.34, with z along the axis of Vzz. These counts move charge from anions to cations, so they compare only between sites with like neighbours, and to about 0.03 electron. A positive imbalance makes Vzz more positive, but uneven p orbitals, which aren't counted, often outweigh it.", "The isomer shift is against Ir metal, from the density at the nucleus by a straight line that is fitted to the measured shifts of 7 sites. So few sites make the known error itself unsure, and five of them are complex ions, which we calculated in salts of our own choice."]}, "run_times": {"this_property": ["r²SCAN single point with electric field gradients (10 atoms, 2,268 k-points): 93 s on 4 vCPUs (Intel Xeon).", "r²SCAN single point with electric field gradients on a coarser k-mesh as a check (10 atoms, 1,078 k-points): 73 s on 4 vCPUs (Intel Xeon).", "r²SCAN single point (10 atoms, 504 k-points): 28 s on 4 vCPUs (Intel Xeon).", "Together these used 13 vCPU-minutes."]}}